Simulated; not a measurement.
{"material": "amorphous SiO₂/largely crystalline HfO₂ with an oxide layer of 75% Sm and 25% Zr", "family": "dipole layers between amorphous silica and largely crystalline hafnia", "design": {"dopant": "Zr", "codopant": "Sm", "share": 75}, "added_cations_1e14_per_cm2": {"Sm": 5.44, "Zr": 1.81}, "method": "Learned potentials made this structure. NEP89 quenched the two films, and PET-MAD relaxed them, and then, with every mass set to 25 u, melted the middle of the stack at 5000 K, held it at 3200 K for 4.5 ps, cooled it to 1400 K in 9 ps and then to 100 K, and relaxed it. r²SCAN in our DFT code at 500 eV (PAW, Γ point, dipole correction) then relaxed it for up to 12 steps, towards 0.12 eV/Å. Atoms tagged 0 stayed where the potentials put them, and those tagged 2 moved as one body. The undoped stacks' and crystalline oxides' values were calculated beforehand in our DFT code, with the same PAW files. A threshold shift is the vacuum step of a blank, which is the same stack with a layer of HfO₂, less this stack's. The learned potential is poor for open 4f shells, so it melted Y in place of Sm, and only the DFT relaxation tells the two apart. There Sm is trivalent, with its 4f electrons held in the core, so their levels are left out of the gap.", "check_against_measurements": "This method missed its check: for six elements, differences between mean shifts were 0.32 V off, where 0.25 was allowed and predicting no change gives 0.44. That supports a large change's direction, and not its size. The other quantities are unchecked. No measured shift was compared for Sm. No measured shift was compared for Zr.", "limits": "There is no silicon channel, gate metal or fixed charge, and the layer was put at the interface by hand. The potentials have no explicit long-range electrostatics. PET-MAD's energies favour large dipoles more than r²SCAN's do, so it probably exaggerates differences between layers. The slab's free faces can set its gap. The melt's height is fixed by an assumed volume for each oxide, which the added thickness mostly repeats.", "note": "This is one small glass. Its step scatters from glass to glass by 0.6 to 1.2 V, depending on the layer, so only the mean of many is a prediction. A state's shares are as our DFT code divides it among the atoms, and another division would give other shares.", "caution": "Some of these results are doubtful; see the notes after them.", "zero_of_the_shifts": "The blank only adds HfO₂ to HfO₂, which should shift nothing, yet its vacuum step lies 0.26 ± 0.05 V from that of the stack with no layer, for an unknown cause. So the zero of these shifts is unsure by about that much, and those from the blank were mostly more negative than the measured ones.", "threshold_shift_of_all_cells_V": {"mean": -0.406, "standard_error": 0.067, "cells": 128, "mean_from_the_stack_with_no_layer": -0.142}, "r2SCAN": {"vacuum_step_hafnia_less_silica_eV": -0.948, "slab_gap_eV": 4.38, "highest_filled_state_shares": {"Si": 0.01, "O": 0.96, "Hf": 0.01, "Sm": 0.01, "Zr": 0.01}, "lowest_empty_state_shares": {"Si": 0.02, "O": 0.49, "Hf": 0.16, "Sm": 0.11, "Zr": 0.22}, "threshold_shift_V": -0.653, "largest_force_left_eV_per_angstrom": 1.041, "dopants": {"Sm": {"effective_coordination_number": 5.58, "oxygen_bond_angstrom": 2.349, "share_of_its_oxygens_on_Si": 0.54, "share_of_its_oxygens_on_Hf": 0.46}, "Zr": {"effective_coordination_number": 5.24, "oxygen_bond_angstrom": 2.092, "share_of_its_oxygens_on_Si": 0.3, "share_of_its_oxygens_on_Hf": 0.5}}, "Si_O_Si_bridges": 40, "oxygens_on_one_Si": 15, "O_O_bonds": 0}, "structure_from_the_learned_potentials": {"cell_angstrom": [10.5, 10.5, 29.0], "elements": "Si Si Si Si O Si O O O O O O O O Si O Si O O O O Si Si O Si O Si Si O Si O Si O O Si O O Si Si O Si O O O Si O Si O O O O O O O O Si O O O Si O O O O O O Si O O O Si O O O O Hf Hf Hf O O Hf O Hf O Hf O O Hf O O Hf Hf O O Hf Hf O O Hf Hf O O O O Hf O O Hf O Hf O O Hf O O O O O O O Hf O O O O Hf Hf O O O O O Hf Hf O O O O O O O O Hf Hf Sm Sm Sm O O O O Sm O Sm O O O O Zr O Sm O O O Zr", "tags": "101101010100101010011001100100000010100100011100110111110010110101011110122222222111122111122121111111221112212121212212111211212211122212122222111111111111111111111", "positions_angstrom": [[3.57, 9.116, 11.841], [0.029, 0.477, 6.072], [2.962, 1.27, 12.714], [2.154, 2.096, 9.87], [0.359, 4.674, 5.433], [7.169, 2.789, 10.923], [9.82, 3.483, 7.455], [7.568, 1.292, 11.268], [0.684, 6.24, 7.643], [3.872, 10.384, 12.867], [0.181, 1.954, 5.421], [3.672, 9.9, 7.724], [0.106, 7.383, 9.98], [10.15, 7.222, 5.444], [4.667, 3.768, 9.368], [7.643, 7.976, 5.522], [10.354, 6.09, 9.031], [6.54, 6.491, 7.32], [8.519, 3.264, 5.152], [4.117, 9.675, 10.4], [9.666, 10.373, 12.103], [5.299, 6.483, 8.332], [2.772, 0.63, 7.123], [5.731, 3.165, 18.167], [8.256, 10.301, 11.307], [7.267, 3.893, 7.374], [9.726, 9.904, 8.593], [6.301, 5.676, 15.423], [4.418, 3.445, 7.823], [9.18, 8.419, 5.948], [9.658, 9.838, 5.273], [4.358, 3.107, 6.253], [4.987, 6.878, 5.241], [2.139, 1.494, 8.351], [10.194, 3.552, 10.665], [1.559, 10.446, 6.281], [4.408, 7.963, 12.555], [0.732, 6.16, 6.013], [6.57, 6.749, 5.732], [5.208, 7.985, 8.884], [3.713, 6.039, 5.904], [9.44, 8.628, 7.568], [3.912, 6.239, 7.508], [5.873, 2.852, 9.962], [3.899, 8.918, 8.996], [2.288, 5.96, 14.451], [8.556, 4.02, 8.329], [9.779, 0.637, 7.517], [1.786, 1.0, 13.839], [0.797, 5.809, 16.513], [2.232, 6.563, 5.511], [0.574, 2.402, 10.021], [5.242, 5.307, 9.47], [7.237, 9.347, 12.101], [8.561, 3.298, 9.842], [0.992, 5.134, 15.01], [7.074, 5.351, 5.081], [8.817, 5.601, 8.652], [9.933, 3.512, 12.189], [9.993, 3.36, 5.844], [0.311, 4.884, 10.009], [2.426, 1.165, 11.165], [3.708, 4.437, 5.556], [0.646, 9.791, 9.372], [3.584, 1.677, 6.164], [9.968, 5.298, 14.464], [7.146, 3.866, 5.75], [3.218, 3.357, 10.003], [2.552, 8.016, 9.172], [8.56, 9.982, 9.709], [1.298, 8.487, 10.092], [5.812, 2.971, 5.519], [7.956, 2.975, 16.761], [0.662, 6.7, 23.866], [7.665, 6.7, 23.859], [4.164, 0.081, 22.388], [5.914, 2.746, 23.489], [7.664, 0.083, 22.39], [5.914, 4.216, 22.096], [9.416, 6.745, 21.903], [9.413, 2.745, 23.495], [9.406, 5.295, 18.372], [0.801, 4.424, 18.306], [7.821, 2.864, 19.561], [9.078, 1.343, 16.42], [5.915, 6.744, 21.903], [9.415, 4.216, 22.105], [4.184, 4.371, 18.781], [7.692, 8.036, 19.598], [5.811, 5.656, 18.444], [0.535, 9.552, 18.48], [7.665, 5.331, 22.386], [7.66, 3.893, 23.916], [0.838, 5.618, 20.103], [0.664, 5.333, 22.391], [7.518, 4.444, 18.267], [2.558, 3.182, 18.109], [4.087, 0.345, 20.201], [2.395, 7.064, 19.787], [2.387, 1.759, 19.78], [9.91, 8.734, 14.704], [4.068, 5.67, 20.343], [2.411, 1.496, 21.906], [2.413, 9.469, 22.105], [9.34, 1.607, 19.874], [0.717, 0.322, 20.212], [0.509, 0.334, 16.108], [0.662, 0.083, 22.392], [5.916, 1.493, 21.906], [6.06, 7.026, 19.879], [2.41, 6.747, 21.908], [4.266, 8.896, 16.394], [4.164, 5.332, 22.387], [2.673, 5.745, 18.208], [4.166, 6.698, 23.861], [3.836, 2.311, 15.766], [9.413, 9.468, 22.1], [4.165, 3.891, 23.914], [4.139, 2.885, 20.134], [5.915, 9.465, 22.099], [5.921, 1.617, 19.756], [9.807, 8.044, 17.852], [7.662, 5.555, 20.242], [0.663, 1.451, 23.866], [0.18, 2.855, 17.048], [9.382, 6.956, 19.674], [2.414, 2.745, 23.492], [2.354, 0.534, 18.076], [7.662, 9.142, 23.916], [0.661, 9.143, 23.917], [7.592, 0.475, 20.333], [4.366, 8.126, 19.451], [4.019, 9.702, 18.182], [2.413, 7.996, 23.493], [4.165, 9.14, 23.915], [0.664, 3.893, 23.919], [7.41, 0.456, 15.782], [7.664, 1.45, 23.865], [0.596, 8.173, 20.03], [4.163, 1.449, 23.86], [2.414, 4.218, 22.102], [9.413, 1.496, 21.909], [5.914, 7.994, 23.489], [9.413, 7.994, 23.489], [8.558, 3.651, 13.817], [3.002, 7.09, 16.308], [5.944, 1.926, 16.316], [6.26, 4.155, 14.759], [7.52, 5.688, 16.521], [7.173, 3.76, 12.146], [3.774, 2.618, 12.891], [9.3, 7.063, 15.913], [9.464, 0.44, 18.252], [6.003, 8.795, 13.699], [1.646, 3.636, 15.018], [2.219, 8.397, 18.078], [5.55, 0.542, 18.071], [4.717, 5.782, 15.873], [10.455, 10.463, 13.927], [9.431, 1.676, 14.427], [3.845, 4.081, 14.395], [0.543, 2.878, 19.742], [6.779, 6.947, 14.512], [1.949, 8.776, 11.578], [1.835, 1.918, 16.219]]}, "structure_after_r2SCAN": {"cell_angstrom": [10.5, 10.5, 29.0], "elements": "Si Si Si Si O Si O O O O O O O O Si O Si O O O O Si Si O Si O Si Si O Si O Si O O Si O O Si Si O Si O O O Si O Si O O O O O O O O Si O O O Si O O O O O O Si O O O Si O O O O Hf Hf Hf O O Hf O Hf O Hf O O Hf O O Hf Hf O O Hf Hf O O Hf Hf O O O O Hf O O Hf O Hf O O Hf O O O O O O O Hf O O O O Hf Hf O O O O O Hf Hf O O O O O O O O Hf Hf Sm Sm Sm O O O O Sm O Sm O O O O Zr O Sm O O O Zr", "tags": "101101010100101010011001100100000010100100011100110111110010110101011110122222222111122111122121111111221112212121212212111211212211122212122222111111111111111111111", "positions_angstrom": [[3.472, 9.097, 11.886], [0.029, 0.477, 6.072], [3.058, 1.388, 12.652], [2.137, 2.153, 9.838], [0.359, 4.674, 5.433], [7.135, 2.801, 10.838], [9.82, 3.483, 7.455], [7.556, 1.342, 11.245], [0.684, 6.24, 7.643], [3.787, 10.425, 12.853], [0.181, 1.954, 5.421], [3.672, 9.9, 7.724], [0.074, 7.38, 9.982], [10.15, 7.222, 5.444], [4.659, 3.783, 9.353], [7.643, 7.976, 5.522], [10.349, 6.091, 9.023], [6.54, 6.491, 7.32], [8.519, 3.264, 5.152], [4.08, 9.616, 10.45], [9.694, 10.398, 11.928], [5.299, 6.483, 8.332], [2.772, 0.63, 7.123], [5.5, 3.76, 17.551], [8.227, 10.343, 11.25], [7.267, 3.893, 7.374], [9.726, 9.904, 8.593], [5.988, 6.089, 14.994], [4.418, 3.445, 7.823], [9.18, 8.419, 5.948], [9.658, 9.838, 5.273], [4.358, 3.107, 6.253], [4.987, 6.878, 5.241], [2.139, 1.494, 8.351], [10.166, 3.565, 10.638], [1.559, 10.446, 6.281], [4.194, 8.0, 12.76], [0.732, 6.16, 6.013], [6.57, 6.749, 5.732], [5.19, 7.987, 8.879], [3.713, 6.039, 5.904], [9.44, 8.628, 7.568], [3.912, 6.239, 7.508], [5.842, 2.805, 9.872], [3.876, 8.911, 9.012], [1.936, 6.362, 13.806], [8.556, 4.02, 8.329], [9.779, 0.637, 7.517], [1.824, 1.315, 13.75], [0.554, 6.146, 15.948], [2.232, 6.563, 5.511], [0.556, 2.391, 10.042], [5.242, 5.313, 9.475], [7.203, 9.45, 12.071], [8.549, 3.272, 9.796], [0.679, 5.535, 14.412], [7.074, 5.351, 5.081], [8.817, 5.601, 8.652], [9.807, 3.6, 12.132], [9.993, 3.36, 5.844], [0.334, 4.867, 9.961], [2.497, 1.251, 11.126], [3.708, 4.437, 5.556], [0.641, 9.798, 9.36], [3.584, 1.677, 6.164], [9.643, 5.714, 13.94], [7.146, 3.866, 5.75], [3.183, 3.438, 9.978], [2.526, 8.012, 9.198], [8.513, 10.017, 9.649], [1.256, 8.491, 10.092], [5.812, 2.971, 5.519], [7.671, 3.138, 15.901], [0.364, 7.307, 23.319], [7.368, 7.307, 23.312], [3.867, 0.688, 21.842], [5.617, 3.353, 22.942], [7.367, 0.69, 21.843], [5.617, 4.823, 21.55], [9.119, 7.352, 21.357], [9.116, 3.352, 22.949], [9.1, 5.946, 17.782], [0.483, 4.988, 17.79], [7.574, 3.388, 18.938], [8.633, 1.396, 15.922], [5.618, 7.351, 21.356], [9.118, 4.823, 21.558], [3.899, 4.976, 18.162], [7.41, 8.592, 19.037], [5.549, 6.28, 17.896], [0.292, 10.167, 17.867], [7.368, 5.938, 21.839], [7.363, 4.5, 23.37], [0.53, 6.206, 19.551], [0.367, 5.94, 21.845], [7.211, 5.043, 17.847], [2.204, 3.807, 17.666], [3.813, 0.938, 19.663], [2.125, 7.648, 19.22], [2.11, 2.378, 19.259], [10.412, 8.85, 14.44], [3.787, 6.227, 19.774], [2.114, 2.104, 21.36], [2.116, 10.076, 21.558], [9.083, 2.142, 19.336], [0.449, 0.915, 19.639], [0.257, 0.62, 15.919], [0.365, 0.69, 21.845], [5.619, 2.1, 21.359], [5.766, 7.628, 19.346], [2.113, 7.354, 21.361], [4.115, 9.52, 15.87], [3.867, 5.939, 21.841], [2.401, 6.375, 17.635], [3.869, 7.305, 23.315], [3.42, 3.092, 15.496], [9.116, 10.075, 21.553], [3.868, 4.498, 23.368], [3.895, 3.486, 19.53], [5.618, 10.072, 21.552], [5.647, 2.202, 19.187], [9.561, 8.62, 17.342], [7.357, 6.105, 19.7], [0.366, 2.058, 23.32], [-0.148, 3.336, 16.592], [9.153, 7.583, 19.134], [2.117, 3.352, 22.945], [2.157, 1.167, 17.567], [7.365, 9.749, 23.37], [0.364, 9.75, 23.37], [7.279, 1.068, 19.808], [4.085, 8.727, 18.967], [3.748, 10.281, 17.688], [2.116, 8.602, 22.946], [3.868, 9.747, 23.369], [0.367, 4.5, 23.372], [6.975, 0.483, 15.242], [7.367, 2.057, 23.319], [0.359, 8.759, 19.481], [3.866, 2.056, 23.314], [2.117, 4.825, 21.556], [9.116, 2.103, 21.363], [5.617, 8.601, 22.942], [9.116, 8.601, 22.943], [8.316, 3.888, 13.774], [2.654, 7.731, 15.592], [5.543, 2.37, 15.632], [5.866, 4.671, 14.174], [7.252, 5.781, 15.984], [7.076, 3.894, 11.946], [4.075, 2.586, 12.86], [9.007, 7.387, 15.501], [9.05, 0.843, 17.829], [5.844, 9.418, 13.82], [1.242, 4.013, 14.382], [1.993, 9.011, 17.518], [5.296, 1.121, 17.541], [4.404, 6.255, 15.423], [10.574, 10.639, 13.676], [9.281, 1.691, 14.067], [3.549, 4.607, 13.778], [0.216, 3.459, 19.25], [6.649, 7.445, 14.392], [1.85, 8.842, 11.583], [1.481, 2.457, 15.804]]}, "notes_on_the_results": {"known_limit": "Where our DFT code holds a lanthanide's 4f shell in the core, it uses pslibrary's PAW files with an added f projector. That projector was set by agreement with VASP, so a repeat in VASP isn't wholly independent. "}, "run_times": ["melt and quench of 2 cells with the learned potential PET-MAD, 64 runs (165 atoms): 2,221 to 6,675 s each on 4 vCPUs (AMD EPYC, Intel Xeon).", "r²SCAN relaxation in our DFT code, 128 runs (165 atoms): 161 to 1,222 s each on 16 vCPUs (AMD EPYC, Intel Xeon).", "HSE06 single point in our DFT code, 4 runs (165 atoms): 526 to 1,057 s each on 16 vCPUs (AMD EPYC, Intel Xeon)."]}